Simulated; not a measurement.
{"series": "Knocking Zn, kicked with any ligands of its own, off a rearranged form of amorphous InGaZnO₄ with OH, along the normal, after a modification (1 in the cell, or 0.9 per nm²)", "what_changes": "the modifier, and with it the site", "about": "These values are gathered from the members' own records, and the series may have further members that aren't given here. A pair of members is compared in the methods that have both. The methods disagree on it if two put it in opposite orders, each by more than any stated margin, and it's otherwise too close to tell if one is within that margin. Signs are counted likewise. A percentage is null where the mean size is within the margin. Agreement between methods doesn't show that they're right.", "quantities": [{"quantity": "the least kick that takes it off, in eV", "methods_and_checks": ["Molecular dynamics in r²SCAN in VASP, on few k-points, with each threshold found to within 3%. Where surfaces are compared, each has one site, chosen for its few bonds to the host, and beside a foreign atom if any is. It needn't be the easiest site. A group's atoms all get the same velocity, and the threshold for a recoil of just one of them could be quite different. A sample was searched again in other functionals. Three thresholds in r²SCAN were checked against electron-beam damage. A threshold's largest part is the energy to free an atom, which was checked by 24 elements' cohesive energies, without zero-point or spin–orbit terms. In r²SCAN those are a mean of 0.36 eV (6%) off, and the differences between elements 0.51 eV (25%), of which 94% have the right sign. The three thresholds meet the marks that were set beforehand, and those differences miss theirs, of 20%. Neither check has a surface of this sort, so it's unchecked."], "members": [{"member": "added HCl: Zn(OH₂) from atom 68, with 3 bonds to O", "note": "Zn(OH)₂ leaves. Its own record lists doubts.", "r²SCAN": 10.7}, {"member": "added HF: Zn from atom 78, with 3 bonds to O", "note": "Zn(OH) leaves. Its own record lists doubts.", "r²SCAN": 13.2}]}, {"quantity": "the frozen removal energy, in eV", "methods_and_checks": ["In VASP, on few k-points. The energy to take the kicked atoms far away with every atom frozen, theirs and the slab's, as single points on the r²SCAN structure. The slab and the free atoms are each neutral, and each the lowest that a few starting spins led to. The other methods start from r²SCAN's electronic states, and only rVV10 has long-range dispersion. Nothing relaxes, so it's more than a desorption energy. It can't be measured."], "members": [{"member": "added HCl: Zn(OH₂) from atom 68, with 3 bonds to O", "note": "Its own record lists doubts.", "r²SCAN": 9.57, "r²SCAN+rVV10": 9.94, "PBEsol": 9.11, "RPBE": 7.42, "HSE06": 9.62}, {"member": "added HF: Zn from atom 78, with 3 bonds to O", "note": "Its own record lists doubts.", "r²SCAN": 7.93, "r²SCAN+rVV10": 8.15, "PBEsol": 7.69, "RPBE": 6.15, "HSE06": 7.93}], "agreement": {"margin": 0.1, "all methods": {"on_each_member's_sign": {"agree": 2, "disagree": 0}, "on_each_pair's_order": {"agree": 1, "disagree": 0}}, "r²SCAN+rVV10 against r²SCAN": {"on_each_member's_sign": {"agree": 2, "disagree": 0}, "on_each_pair's_order": {"agree": 1, "disagree": 0}, "mean_difference": 0.295, "mean_absolute_difference_as_percent_of_the_mean_size": 3.4, "mean_absolute_difference_in_changes_between_members_as_percent_of_their_mean_size": 9.1}, "PBEsol against r²SCAN": {"on_each_member's_sign": {"agree": 2, "disagree": 0}, "on_each_pair's_order": {"agree": 1, "disagree": 0}, "mean_difference": -0.35, "mean_absolute_difference_as_percent_of_the_mean_size": 4.0, "mean_absolute_difference_in_changes_between_members_as_percent_of_their_mean_size": 13.4}, "RPBE against r²SCAN": {"on_each_member's_sign": {"agree": 2, "disagree": 0}, "on_each_pair's_order": {"agree": 1, "disagree": 0}, "mean_difference": -1.96, "mean_absolute_difference_as_percent_of_the_mean_size": 22.5, "mean_absolute_difference_in_changes_between_members_as_percent_of_their_mean_size": 22.6}, "HSE06 against r²SCAN": {"on_each_member's_sign": {"agree": 2, "disagree": 0}, "on_each_pair's_order": {"agree": 1, "disagree": 0}, "mean_difference": 0.025, "mean_absolute_difference_as_percent_of_the_mean_size": 0.3, "mean_absolute_difference_in_changes_between_members_as_percent_of_their_mean_size": 3.0}}}]}